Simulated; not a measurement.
{"material": "amorphous SiO₂/largely crystalline HfO₂ with an oxide layer of 75% Al and 25% W", "family": "dipole layers between amorphous silica and largely crystalline hafnia", "design": {"dopant": "W", "codopant": "Al", "share": 75}, "added_cations_1e14_per_cm2": {"Al": 5.44, "W": 1.81}, "method": "Learned potentials made this structure. NEP89 quenched the two films, and PET-MAD relaxed them, and then, with every mass set to 25 u, melted the middle of the stack at 5000 K, held it at 3200 K for 4.5 ps, cooled it to 1400 K in 9 ps and then to 100 K, and relaxed it. r²SCAN at 500 eV (PAW, Γ point, dipole correction) then relaxed it for up to 12 steps, towards 0.12 eV/Å. Atoms tagged 0 stayed where the potentials put them, and those tagged 2 moved as one body. The undoped stacks' and crystalline oxides' values were calculated beforehand in the DFT code, with the same PAW files. A threshold shift is the vacuum step of a blank, which is the same stack with a layer of HfO₂, less this stack's.", "check_against_measurements": "This method missed its check: for six elements, differences between mean shifts were 0.32 V off, where 0.25 was allowed and predicting no change gives 0.44. That supports a large change's direction, and not its size. The other quantities are unchecked. Measured with Al alone, in other stacks: +40 mV for each 10¹⁴/cm² (Suarez-Segovia et al., IEEE Electron Device Letters), and +0.12 V for 0.56 nm of its oxide (Zheng et al., IEEE Transactions on Electron Devices, 2022). No measured shift was compared for W.", "limits": "There is no silicon channel, gate metal or fixed charge, and the layer was put at the interface by hand. The potentials have no explicit long-range electrostatics. PET-MAD's energies favour large dipoles more than r²SCAN's do, so it probably exaggerates differences between layers. The slab's free faces can set its gap. The melt's height is fixed by an assumed volume for each oxide, which the added thickness mostly repeats.", "note": "This is one small glass. Its step scatters from glass to glass by 0.6 to 1.2 V, depending on the layer, so only the mean of many is a prediction. A state's shares are as the DFT code divides it among the atoms, and another division would give other shares.", "zero_of_the_shifts": "The blank only adds HfO₂ to HfO₂, which should shift nothing, yet its vacuum step lies 0.26 ± 0.05 V from that of the stack with no layer, for an unknown cause. So the zero of these shifts is unsure by about that much, and those from the blank were mostly more negative than the measured ones.", "threshold_shift_of_all_cells_V": {"mean": 0.065, "standard_error": 0.077, "cells": 125, "mean_from_the_stack_with_no_layer": 0.329}, "r2SCAN": {"vacuum_step_hafnia_less_silica_eV": -1.965, "slab_gap_eV": 2.975, "highest_filled_state_shares": {"O": 0.95, "Si": 0.02, "Hf": 0.02, "Al": 0.01, "W": 0.0}, "lowest_empty_state_shares": {"O": 0.38, "Si": 0.0, "Hf": 0.07, "Al": 0.0, "W": 0.55}, "threshold_shift_V": 1.231, "largest_force_left_eV_per_angstrom": 0.081, "dopants": {"Al": {"effective_coordination_number": 4.05, "oxygen_bond_angstrom": 1.777, "share_of_its_oxygens_on_Si": 0.55, "share_of_its_oxygens_on_Hf": 0.45}, "W": {"effective_coordination_number": 4.64, "oxygen_bond_angstrom": 1.833, "share_of_its_oxygens_on_Si": 0.1, "share_of_its_oxygens_on_Hf": 0.8}}, "Si_O_Si_bridges": 42, "oxygens_on_one_Si": 12, "O_O_bonds": 0}, "structure_from_the_learned_potentials": {"cell_angstrom": [10.5, 10.5, 29.0], "elements": "O O Si O O O O O O O Si O O O Si Si O O Si Si O O Si Si O O Si O Si Si O Si Si Si Si Si O Si Si O Si O Si O O O O O Si O O O O O O Si O O O O O O O Si O O Si O O O O O O Hf Hf Hf O O O Hf O O O O O Hf O O O Hf Hf Hf O O O Hf O O O O O Hf O O O O O O O Hf O O O O Hf O Hf O O Hf Hf O O O Hf O O O O O Hf O Hf Hf Hf Hf O Hf O O O Hf O Hf O O Al Al Al W O Al O O O O O Al O O O O O O O W Al", "tags": "10100010110100101111011010000011100011111111101011110000100000100001011122112221211122111112122221211212212122121111121221112222222111121112222111111111111111111111111", "positions_angstrom": [[8.442, 8.774, 10.043], [10.096, 2.97, 6.088], [0.925, 10.267, 11.342], [10.276, 7.886, 8.211], [8.275, 9.634, 7.567], [0.673, 5.413, 7.329], [2.788, 6.946, 14.145], [6.567, 9.819, 5.422], [1.174, 6.441, 9.809], [1.065, 1.246, 12.039], [7.968, 6.648, 6.436], [1.749, 9.102, 15.349], [10.433, 0.871, 7.632], [6.603, 4.826, 8.428], [5.966, 8.612, 13.087], [10.237, 1.318, 6.077], [4.588, 4.689, 13.059], [7.624, 2.257, 13.272], [7.711, 2.066, 11.601], [1.72, 5.105, 10.488], [8.426, 7.992, 5.581], [3.63, 2.744, 11.2], [2.394, 7.655, 15.504], [3.906, 7.888, 7.986], [3.468, 7.157, 11.38], [9.047, 0.356, 5.453], [1.273, 0.52, 8.463], [5.052, 3.951, 6.607], [8.095, 9.594, 5.954], [8.754, 8.41, 8.519], [8.452, 4.929, 10.3], [3.69, 8.685, 11.042], [3.138, 2.801, 9.633], [2.573, 0.771, 5.923], [4.541, 2.48, 7.058], [5.128, 10.182, 6.088], [2.363, 9.537, 11.535], [1.067, 2.104, 13.415], [8.414, 9.545, 11.47], [7.511, 8.706, 12.534], [6.878, 4.586, 10.037], [4.951, 9.239, 11.952], [3.401, 3.76, 12.436], [2.696, 4.351, 9.432], [2.45, 5.032, 11.963], [2.347, 10.496, 7.359], [9.154, 2.459, 10.952], [4.578, 6.407, 7.838], [9.561, 3.78, 10.112], [0.463, 4.153, 10.779], [6.039, 5.542, 10.982], [6.699, 3.035, 10.722], [7.896, 7.128, 8.005], [5.435, 1.147, 6.77], [3.135, 2.264, 6.262], [9.962, 4.317, 7.05], [7.62, 0.471, 11.328], [4.354, 2.448, 8.664], [2.32, 7.533, 7.748], [6.473, 6.124, 6.079], [8.878, 5.3, 6.326], [1.109, 0.936, 5.242], [3.986, 8.698, 9.424], [0.96, 6.769, 8.223], [9.624, 3.639, 8.496], [4.681, 8.892, 6.973], [5.628, 5.337, 7.23], [1.921, 1.829, 9.219], [3.78, 10.468, 5.164], [9.993, 9.698, 11.916], [2.52, 2.996, 13.566], [0.75, 10.165, 9.716], [5.715, 5.661, 21.826], [6.97, 2.159, 23.407], [8.345, 4.092, 17.568], [5.793, 2.164, 19.738], [8.438, 5.663, 22.012], [5.716, 2.16, 21.825], [5.678, 0.41, 23.782], [3.191, 7.387, 18.582], [5.676, 7.416, 23.782], [9.722, 0.412, 20.219], [10.262, 2.941, 13.739], [9.672, 5.668, 18.091], [0.423, 3.912, 23.774], [9.554, 7.411, 22.3], [1.611, 1.13, 14.616], [9.657, 7.352, 20.093], [4.527, 5.46, 18.169], [3.241, 0.215, 18.411], [8.514, 0.329, 17.532], [6.972, 9.158, 23.407], [6.958, 9.129, 17.58], [3.19, 2.162, 22.021], [5.718, 9.156, 21.824], [9.552, 3.911, 22.299], [0.424, 0.411, 23.774], [7.01, 7.527, 19.764], [8.44, 9.16, 22.013], [4.538, 3.966, 20.145], [4.482, 9.07, 18.5], [4.302, 7.414, 22.312], [9.531, 9.187, 18.314], [8.119, 7.41, 23.83], [2.864, 3.912, 23.834], [4.513, 7.157, 20.164], [5.676, 3.914, 23.782], [4.344, 0.234, 16.486], [8.117, 3.911, 23.826], [1.715, 9.16, 23.407], [9.998, 3.943, 20.202], [0.422, 7.411, 23.774], [2.12, 5.48, 18.536], [7.007, 0.622, 19.249], [5.938, 5.677, 19.604], [8.726, 7.533, 16.174], [0.25, 2.072, 19.693], [0.466, 5.655, 21.818], [9.85, 0.241, 16.169], [1.716, 5.659, 23.406], [6.971, 5.661, 23.407], [1.651, 7.436, 19.983], [4.575, 0.431, 20.191], [9.298, 2.267, 18.13], [9.553, 0.412, 22.301], [3.188, 9.164, 22.021], [2.863, 0.412, 23.836], [3.188, 5.663, 22.02], [0.462, 2.159, 21.819], [8.119, 0.41, 23.829], [4.304, 0.412, 22.313], [7.707, 3.236, 15.771], [8.408, 7.44, 18.271], [0.563, 9.227, 19.685], [6.032, 9.33, 19.638], [4.304, 3.914, 22.31], [7.722, 4.92, 13.448], [3.389, 1.842, 15.594], [1.989, 3.143, 19.247], [0.465, 9.157, 21.819], [8.436, 2.16, 22.013], [1.717, 2.161, 23.406], [2.862, 7.412, 23.835], [0.436, 5.759, 19.714], [10.049, 6.92, 13.734], [5.542, 7.004, 13.213], [3.771, 6.41, 12.887], [8.711, 3.716, 14.216], [6.301, 5.454, 12.705], [3.345, 3.983, 18.371], [1.984, 9.084, 18.201], [6.759, 1.997, 14.897], [7.078, 0.689, 16.058], [7.016, 3.675, 19.152], [9.527, 4.753, 15.579], [3.519, 7.449, 16.615], [4.355, 2.246, 18.299], [1.026, 0.05, 15.922], [5.817, 9.232, 14.554], [1.996, 1.067, 17.051], [5.064, 2.194, 14.688], [7.168, 5.793, 17.893], [1.087, 6.764, 16.133], [1.681, 0.524, 19.747], [3.096, 3.62, 16.622], [9.957, 6.513, 15.377], [5.889, 9.847, 16.178]]}, "structure_after_r2SCAN": {"cell_angstrom": [10.5, 10.5, 29.0], "elements": "O O Si O O O O O O O Si O O O Si Si O O Si Si O O Si Si O O Si O Si Si O Si Si Si Si Si O Si Si O Si O Si O O O O O Si O O O O O O Si O O O O O O O Si O O Si O O O O O O Hf Hf Hf O O O Hf O O O O O Hf O O O Hf Hf Hf O O O Hf O O O O O Hf O O O O O O O Hf O O O O Hf O Hf O O Hf Hf O O O Hf O O O O O Hf O Hf Hf Hf Hf O Hf O O O Hf O Hf O O Al Al Al W O Al O O O O O Al O O O O O O O W Al", "tags": "10100010110100101111011010000011100011111111101011110000100000100001011122112221211122111112122221211212212122121111121221112222222111121112222111111111111111111111111", "positions_angstrom": [[8.441, 8.666, 10.047], [10.096, 2.97, 6.088], [0.898, 10.141, 11.272], [10.276, 7.886, 8.211], [8.275, 9.634, 7.567], [0.673, 5.413, 7.329], [2.609, 6.845, 13.843], [6.567, 9.819, 5.422], [1.127, 6.398, 9.805], [1.028, 1.168, 11.836], [7.968, 6.648, 6.436], [1.502, 8.909, 15.084], [10.433, 0.871, 7.632], [6.603, 4.826, 8.428], [5.915, 8.445, 12.963], [10.237, 1.318, 6.077], [4.504, 4.553, 13.075], [7.49, 2.092, 13.123], [7.659, 1.917, 11.452], [1.669, 5.05, 10.454], [8.426, 7.992, 5.581], [3.606, 2.66, 11.176], [2.168, 7.474, 15.214], [3.906, 7.888, 7.986], [3.484, 7.048, 11.188], [9.047, 0.356, 5.453], [1.273, 0.52, 8.463], [5.052, 3.951, 6.607], [8.095, 9.594, 5.954], [8.754, 8.41, 8.519], [8.377, 4.824, 10.35], [3.651, 8.603, 10.97], [3.123, 2.77, 9.614], [2.573, 0.771, 5.923], [4.541, 2.48, 7.058], [5.128, 10.182, 6.088], [2.317, 9.398, 11.522], [0.944, 1.969, 13.229], [8.402, 9.422, 11.46], [7.481, 8.572, 12.495], [6.824, 4.456, 10.003], [4.924, 9.133, 11.862], [3.33, 3.643, 12.417], [2.647, 4.304, 9.402], [2.443, 4.952, 11.907], [2.347, 10.496, 7.359], [9.115, 2.354, 10.872], [4.578, 6.407, 7.838], [9.522, 3.722, 10.106], [0.417, 4.102, 10.792], [5.906, 5.311, 10.964], [6.662, 2.86, 10.551], [7.896, 7.128, 8.005], [5.435, 1.147, 6.77], [3.135, 2.264, 6.262], [9.962, 4.317, 7.05], [7.604, 0.324, 11.232], [4.354, 2.448, 8.664], [2.32, 7.533, 7.748], [6.473, 6.124, 6.079], [8.878, 5.3, 6.326], [1.109, 0.936, 5.242], [3.967, 8.748, 9.38], [0.96, 6.769, 8.223], [9.624, 3.639, 8.496], [4.681, 8.892, 6.973], [5.628, 5.337, 7.23], [1.901, 1.81, 9.222], [3.78, 10.468, 5.164], [9.979, 9.594, 11.904], [2.353, 2.89, 13.468], [0.757, 10.076, 9.654], [5.428, 5.395, 21.47], [6.683, 1.893, 23.051], [8.167, 3.853, 17.318], [5.544, 1.912, 19.381], [8.151, 5.398, 21.656], [5.428, 1.894, 21.469], [5.391, 0.145, 23.426], [2.947, 7.132, 18.255], [5.389, 7.15, 23.425], [9.446, 0.15, 19.843], [10.11, 2.735, 13.563], [9.467, 5.471, 17.756], [0.136, 3.646, 23.418], [9.267, 7.146, 21.944], [1.465, 0.914, 14.359], [9.396, 7.099, 19.762], [4.303, 5.197, 17.822], [2.999, -0.053, 18.111], [8.327, 0.09, 17.262], [6.685, 8.892, 23.051], [6.761, 8.863, 17.318], [2.903, 1.896, 21.665], [5.431, 8.891, 21.468], [9.265, 3.646, 21.943], [0.137, 0.145, 23.418], [6.756, 7.257, 19.444], [8.153, 8.895, 21.657], [4.261, 3.694, 19.8], [4.272, 8.802, 18.174], [4.015, 7.148, 21.956], [9.338, 8.905, 17.946], [7.832, 7.144, 23.474], [2.577, 3.646, 23.478], [4.251, 6.889, 19.831], [5.389, 3.648, 23.426], [4.108, -0.023, 16.243], [7.83, 3.646, 23.47], [1.428, 8.895, 23.051], [9.712, 3.693, 19.829], [0.135, 7.146, 23.418], [1.884, 5.238, 18.214], [6.747, 0.365, 18.95], [5.7, 5.416, 19.265], [8.502, 7.252, 15.826], [0.021, 1.815, 19.355], [0.179, 5.39, 21.462], [9.614, 0.058, 15.849], [1.429, 5.394, 23.05], [6.684, 5.396, 23.051], [1.393, 7.18, 19.654], [4.303, 0.192, 19.844], [9.081, 2.004, 17.822], [9.266, 0.147, 21.945], [2.9, 8.898, 21.665], [2.576, 0.146, 23.48], [2.901, 5.397, 21.664], [0.176, 1.894, 21.463], [7.832, 0.144, 23.473], [4.017, 0.147, 21.956], [7.49, 3.004, 15.576], [8.156, 7.198, 17.929], [0.316, 8.962, 19.348], [5.792, 9.061, 19.33], [4.017, 3.648, 21.954], [7.628, 4.761, 13.379], [3.199, 1.618, 15.37], [1.75, 2.894, 18.942], [0.178, 8.891, 21.463], [8.149, 1.895, 21.657], [1.43, 1.895, 23.05], [2.575, 7.146, 23.478], [0.189, 5.512, 19.373], [9.931, 6.55, 13.444], [5.464, 6.854, 13.078], [3.698, 6.272, 12.696], [8.553, 3.462, 14.056], [6.192, 5.274, 12.675], [3.095, 3.747, 18.05], [1.763, 8.831, 17.897], [6.554, 1.774, 14.69], [6.834, 0.494, 15.89], [6.773, 3.434, 18.882], [9.4, 4.44, 15.411], [3.305, 7.238, 16.309], [4.139, 2.019, 17.901], [0.791, -0.142, 15.629], [5.694, 9.036, 14.414], [1.746, 0.849, 16.792], [4.866, 1.958, 14.44], [6.953, 5.526, 17.588], [0.881, 6.554, 15.841], [1.423, 0.256, 19.446], [2.808, 3.42, 16.308], [9.762, 6.21, 15.096], [5.67, 9.628, 16.007]]}, "run_times": ["melt and quench of 2 cells with the learned potential PET-MAD, 64 runs (167 atoms): 2,477 to 5,431 s each on 4 vCPUs (AMD EPYC, Intel Xeon).", "r²SCAN relaxation, 128 runs (167 atoms): 90 to 1,024 s each on 16 vCPUs (AMD EPYC, Intel Xeon).", "HSE06 single point, 4 runs (167 atoms): 403 to 511 s each on 16 vCPUs (AMD EPYC)."]}